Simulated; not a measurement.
{"formula": "ScMgZnAl", "space_group": "F-43m", "property": "band gap", "method": {"name": "HSE06, without phonons or spin–orbit coupling", "program": "dft", "known_error": "In our tests HSE06 closed several narrow gaps, of up to 0.3 eV, and an optical one of 0.75 eV. A zero can also be false where the real crystal has a lower symmetry."}, "values": {"band_gap_eV": 0.0}, "structure": {"cell": {"a": 6.636}, "sites": [["Sc", "4a", 0, 0, 0], ["Mg", "4b", 0.5, 0.5, 0.5], ["Zn", "4c", 0.25, 0.25, 0.25], ["Al", "4d", 0.75, 0.75, 0.75]], "relaxed_in": "r²SCAN", "starting_structure": "a calculated one from the Open Quantum Materials Database"}, "ground_state": {"method": "r²SCAN", "program": "dft", "energy_above_hull_meV_per_atom": 100, "band_gap_eV": 0.0, "magnetic_order": "none"}, "run_times": {"this_property": ["HSE06 single point with band energies (4 atoms, 6×6×6 k-mesh, bands at 6 k-points): 14 s on 16 vCPUs (Intel Xeon)."]}}